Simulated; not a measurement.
{"formula": "MgWO4", "space_group": "P2/c", "property": "the band gap in LAK, TASK, mTASK or HLE17, semilocal stand-ins for a hybrid", "method": {"name": "a meta-GGA made for gaps, starting from the crystal as relaxed in r²SCAN", "program": "VASP 6.6.1", "settings": {"functional": "LAK"}, "run_in": "LAK", "in_general": "Each meta-GGA is self-consistent on the ground state's structure and magnetic order, without spin–orbit coupling. In our tests against measured gaps, mean errors for s–p semiconductors and wide-gap insulators were: TASK +0.1 and −0.5 eV, mTASK +0.4 and +0.5, LAK −0.2 and −2.4, HLE17 −0.3 and −1.7, and r²SCAN −0.6 and −2.5. All were low for oxides with empty d shells, and TASK averaged −0.7 in oxides and fluorides. VASP gives the levels, and our own scripts find the band edges. Any check in GPAW calls Libxc through a wrapper of our own for LAK and HLE17, and makes some of its PAW files afresh."}, "structure": {"cell": {"a": 4.685, "b": 5.687, "c": 4.923, "beta": 90.5}, "sites": [["Mg", "2e", 0, 0.1712, 0.25], ["W", "2f", 0.5, 0.6827, 0.25], ["O", "4g", 0.243, 0.1229, 0.5995], ["O", "4g", 0.284, 0.3925, 0.0634]], "relaxed_in": "r²SCAN", "starting_structure": "a measured one from the Crystallography Open Database"}, "values": {"band_gap_in_LAK_in_eV": 3.99, "excess_of_the_least_direct_gap_over_the_band_gap_in_LAK_in_eV": 0.09}, "notes_on_the_results": {"notes": ["Band gap in LAK, by VASP, on the structure that r²SCAN gave: 3.99 eV, indirect, from the zone-boundary point k = (0.5, 0, 0) to the zone-boundary point k = (0, 0.5, 0). The least direct gap is 4.08 eV, at the zone-boundary point k = (0, 0.5, 0). Here k is in the reciprocal axes of the conventional cell.", "Band gap in r²SCAN itself, by our DFT code in the ground state: 3.80 eV, indirect, from the zone-boundary point k = (0.5, 0, 0) to the zone-boundary point k = (0, 0.5, 0)."]}, "run_times": {"this_calculation": ["VASP, LAK ground state and band-edge search (12 atoms, 72 k-points): 6.3 min on 16 vCPUs (AMD EPYC)."]}}